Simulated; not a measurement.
{"formula": "Pd6CuIn5", "space_group": "Immm", "property": "relaxed structure and formation energy", "method": {"name": "r²SCAN", "program": "dft", "known_error": "On alloys and other crystals with few anions or none in our tests, it missed measured formation enthalpies by 0.05 eV per atom and volumes by 1.5% on average. Its competing phases and elements may have used any of our builds. Put on one zero, their energies agreed within 0.13 meV per atom in nine of ten, but about one magnetic run in fifty ended in another state."}, "notes": ["A learned potential took the relaxation's first steps, and DFT finished it. No distortion of lower symmetry was looked for, except any that an order of spins or orbitals brings, so the crystal may be unstable against one.", "The hull is built from a list of measured and predicted phases of these elements, in the same method. Most of those were relaxed by a learned potential and then loosely by DFT, which in a few left the potential's cell as it was.", "In our tests the cohesive energies of 22 transition metals missed by 0.4 eV per atom on average, and a compound carries its elements' errors in proportion.", "The states at the Fermi level are averaged over about 0.1 eV.", "A label such as Pd1 counts that element's sites, in the structure's order.", "The formation energy is relative to fcc Pd (ferromagnetic in r²SCAN, unlike the real metal; the moments lower that metal by about 10 meV per Pd atom), fcc Cu and tetragonal In.", "Our list of phases has no other structure of this formula, so none was compared."], "values": {"formation_energy_eV_per_atom": -0.508, "energy_above_hull_meV_per_atom": 24, "cohesive_energy_eV_per_atom": 3.88, "band_gap_eV": 0.0, "states_at_fermi_level_per_eV_per_atom": 0.36, "unenhanced_sommerfeld_coefficient_mJ_per_K2_per_mol_of_atoms": 0.85, "density_g_per_cm3": 10.55, "volume_Å3_per_atom": 16.74, "magnetic_order": "none", "dimensions_of_bonding": 3, "is_polar": false, "nearest_neighbours_Å": {"Pd–In": 2.73, "Pd–Cu": 2.74}, "neighbours": {"Pd1": "6 In (2 at 2.73, 2 at 2.80 and 2 at 2.81 Å), 2 Cu at 2.78 Å and 6 Pd (4 at 3.19, 1 at 3.20 and 1 at 3.25 Å)", "Pd2": "1 Cu at 2.74 Å, 7 In at 2.77 to 2.90 Å and 6 Pd at 3.18 to 3.29 Å", "Cu": "8 Pd (4 at 2.74 and 4 at 2.78 Å) and 6 In (4 at 3.18 and 2 at 3.23 Å)", "In1": "8 Pd (4 at 2.77 and 4 at 2.80 Å), 2 Cu at 3.23 Å and 4 In at 3.23 Å", "In2": "8 Pd (2 at 2.73, 4 at 2.78 and 2 at 2.90 Å), 2 Cu at 3.18 Å and 4 In (2 at 3.23 and 2 at 3.25 Å)", "In3": "8 Pd (6 at 2.80 and 2 at 2.81 Å) and 6 In (4 at 3.23 and 2 at 3.25 Å)"}, "lowest_mixture_of_other_formulas": [{"formula": "Pd13In9", "space_group": "P-3m1", "share_of_atoms": 0.698, "formation_energy_eV_per_atom": -0.588, "structure_is_by_analogy": true}, {"formula": "Pd2In3", "space_group": "P-3m1", "share_of_atoms": 0.218, "formation_energy_eV_per_atom": -0.556, "structure_is_from": "the Materials Project"}, {"formula": "Cu", "share_of_atoms": 0.083}], "energy_above_that_mixture_meV_per_atom": 24}, "structure": {"cell": {"a": 4.551, "b": 6.454, "c": 13.678}, "sites": [["Pd", "4g", 0, 0.2479, 0], ["Pd", "8l", 0, 0.2533, 0.3367], ["Cu", "2b", 0, 0.5, 0.5], ["In", "2c", 0.5, 0.5, 0], ["In", "4i", 0, 0, 0.162], ["In", "4j", 0.5, 0, 0.3321]], "relaxed_in": "r²SCAN", "before_relaxation": {"source": "a calculated one from the Alexandria database", "space_group": "Immm", "cell": {"a": 4.607, "b": 6.509, "c": 13.898}, "sites": [["Pd", "4g", 0, 0.2492, 0], ["Pd", "8l", 0, 0.253, 0.3366], ["Cu", "2b", 0, 0.5, 0.5], ["In", "2c", 0.5, 0.5, 0], ["In", "4i", 0, 0, 0.1614], ["In", "4j", 0.5, 0, 0.3318]]}}, "notes_on_the_results": {"notes": ["The relaxed crystal is itself among the listed phases, one from Alexandria.", "No lower state came from starting with parallel spins."]}, "run_times": {"relaxation_and_ground_state": ["The learned potential PET-MAD, first guess at the structure, which DFT may not use (12 atoms): 12 s on 4 vCPUs (Intel Xeon).", "r²SCAN single point, 4 runs (12 atoms): from 11 s (160 k-points, light settings) to 21 s (160 k-points, spin-polarised, light settings) on 4 vCPUs (AMD EPYC), summing to 67 s.", "r²SCAN single point (12 atoms, 480 k-points): 15 s on 16 vCPUs (AMD EPYC).", "r²SCAN relaxation, 2 runs (12 atoms): 17 s (192 k-points, 7 steps) and 17 s (480 k-points, 5 steps) on 16 vCPUs (AMD EPYC).", "r²SCAN single point with band energies (12 atoms, 240 k-points, bands at 193 k-points): 18 s on 16 vCPUs (AMD EPYC).", "Together these used 23 vCPU-minutes."]}}